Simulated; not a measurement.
{"formula": "CaHf2ZrN4", "space_group": "Imma", "property": "orbital make-up of the electronic states", "method": {"name": "r²SCAN, with Löwdin's projections of the states", "program": "our DFT code", "known_error": "In our tests on 61 crystals, our DFT code and VASP agreed within 0.05 eV on a centre and 1 point on a share nine times in ten, but another choice of orbitals often changes a share by 10 to 60% of itself, and typically moves a centre by 0.1 eV, or by 0.3 for an early metal's d and 0.7 for a metal's p."}, "notes": ["Our DFT code projects the states on free atoms' orbitals, made orthogonal by Löwdin's method, and our own script averages over energy, so counts and shares are approximate.", "A shell's centre is the mean energy of the middle 80% of its filled states, over all its element's atoms, and its marks are the means around their 10% and 90% points. Its count includes its share of the bonds, so a formally empty shell has one too.", "What a shell has below the lowest energy that is counted, as in the 2s bands of N, O and F, is left out, so its count can be short.", "Energies are from the Fermi level, and states are counted down to −12 eV. A shell may have gaps between its marks, so its centre is a mean and needn't be a level. Weight in a distant band can pull a mark far out, and the centre too.", "Densities of states are of both spins, and are converged to about 5%, except beside narrow peaks and in dips. Those at the Fermi level are averaged over about 0.1 eV, so beside a steep edge they take in its tail.", "The rest of the states lies in shells that aren't named, such as most elements' outer s, or in no orbital, as between the atoms. Most metals' empty p shells aren't projected on, so their neighbours' counts and shares take in part of that weight.", "The empty d shell of Ca is projected on for the shares, and not for the counts.", "The d shell of Ca is wide enough to take in part of the neighbours' states, so its weight at the Fermi level can be too high.", "These states are calculated without spin–orbit coupling, which would split Hf 5d."], "structure": {"cell": {"a": 6.491, "b": 6.556, "c": 9.202}, "sites": [["Ca", "4c", 0.25, 0.25, 0.25], ["Hf", "4a", 0, 0, 0], ["Hf", "4d", 0.25, 0.25, 0.75], ["Zr", "4b", 0, 0, 0.5], ["N", "8h", 0, 0.0198, 0.7524], ["N", "8i", 0.2438, 0.25, 0.9921]], "relaxed_in": "r²SCAN", "starting_structure": "a calculated one from the Alexandria database"}, "values": {"filled_shells": {"Hf 5d": {"electrons_per_atom": 2.2, "centre_eV": -4.7, "lower_mark_eV": -6.6, "upper_mark_eV": -1.0}, "Zr 4d": {"electrons_per_atom": 2.5, "centre_eV": -3.95, "lower_mark_eV": -6.4, "upper_mark_eV": -0.5}, "N 2p": {"electrons_per_atom": 4.3, "centre_eV": -4.78, "lower_mark_eV": -6.4, "upper_mark_eV": -3.3}}, "states_at_the_fermi_level_per_eV_per_atom": 0.2, "mean_states_per_eV_per_atom_in_ranges_from_the_fermi_level": {"−1.5 to 0 eV": 0.14, "−0.3 to 0 eV": 0.19, "0 to 0.3 eV": 0.21, "0 to 1.5 eV": 0.3}, "shares_at_the_fermi_level_percent": {"Zr 4d": 36, "Hf 5d": 35, "N 2p": 19, "Ca 3d": 7, "the rest": 3}, "states_at_the_fermi_level_per_eV_per_atom_of_its_element": {"Ca 3d": 0.12, "Hf 5d": 0.28, "Zr 4d": 0.58, "N 2p": 0.078}}, "ground_state": {"method": "r²SCAN", "program": "our DFT code", "energy_above_hull_meV_per_atom": 30, "magnetic_order": "none"}, "notes_on_the_results": {"notes": ["Within 1.5 eV of the Fermi level the density of states, per eV and atom and averaged over about 0.1 eV, is highest (0.40) at the upper end of that range. Within 1.5 eV of the Fermi level it is lowest (0.078) at the lower end of that range."]}, "run_times": {"this_property": ["Our DFT code, r²SCAN single point with density of states, 2 runs (16 atoms, 7×7×7 k-mesh, 13×13×13 k-mesh for the density of states): 44 to 51 s each on 16 vCPUs (AMD EPYC).", "Of these, the runs added for the analysis of the shells (methods run: r²SCAN) used 14 vCPU-minutes.", "Of these, the runs added for the analysis of the Fermi level (methods run: r²SCAN) used 12 vCPU-minutes.", "A calculation may also rest on runs that weren't added for it."]}}